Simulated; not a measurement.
{"formula": "NbMo4Ir5", "space_group": "P4/mmm", "property": "electric field gradients and quadrupole couplings", "method": {"name": "r²SCAN", "program": "our DFT code", "known_error": "In our tests on 74 crystals, 83 quadrupole couplings of various elements lay typically 10% from the measured ones, and within 25% four times in five, though small ones can be far off."}, "notes": ["The gradients are for atoms at rest. Vzz is the tensor's principal value of largest size. A coupling is the size of eQVzz/h, for the isotope's tabulated quadrupole moment Q (Stone, IAEA, INDC(NDS)-0833, 2021). A site's number counts its element's sites in the structure's order. The gradients are calculated with harder PAW data than usual, which can change the gradients at elements other than Ir by about a tenth.", "Spin–orbit coupling is left out, which can move the gradients at and beside Ir. In our tests it moved some heavy elements' by next to nothing, and Bi's in Bi₂Se₃ by over half."], "caution": "Some of these results are doubtful; see the notes after them.", "structure": {"cell": {"a": 2.769, "c": 19.509}, "sites": [["Nb", "1a", 0, 0, 0], ["Mo", "2g", 0, 0, 0.2011], ["Mo", "2g", 0, 0, 0.4005], ["Ir", "1d", 0.5, 0.5, 0.5], ["Ir", "2h", 0.5, 0.5, 0.1051], ["Ir", "2h", 0.5, 0.5, 0.3021]], "relaxed_in": "r²SCAN", "starting_structure": "a calculated one from the Alexandria database"}, "values": {"sites": {"Nb": {"Vzz_1e21_V_per_m2": -3.21, "asymmetry": 0.0, "isotope": "93Nb", "quadrupole_coupling_size_MHz": 24.8, "highest_NQR_line_MHz": 4.14}, "Mo1": {"Vzz_1e21_V_per_m2": 1.28, "asymmetry": 0.0, "isotope": "95Mo", "quadrupole_coupling_size_MHz": 0.681, "highest_NQR_line_MHz": 0.204}, "Mo2": {"Vzz_1e21_V_per_m2": 1.66, "asymmetry": 0.0, "isotope": "95Mo", "quadrupole_coupling_size_MHz": 0.881, "highest_NQR_line_MHz": 0.264}}}, "ground_state": {"method": "r²SCAN", "program": "our DFT code", "energy_above_hull_meV_per_atom": 41, "magnetic_order": "none"}, "notes_on_the_results": {"notes": ["At Ir2, a coarser mesh of k-points changes the gradient by 7%.", "At Ir3, a coarser mesh of k-points changes the gradient by 12%.", "By Löwdin's projections, Ir1's d orbitals hold 7.86 electrons, and dxy + dx²−y² − (dxz + dyz)/2 − dz² is +0.01, with z along the axis of Vzz; Ir2's d orbitals hold 7.87 electrons, and dxy + dx²−y² − (dxz + dyz)/2 − dz² is +0.02, with z along the axis of Vzz; Ir3's d orbitals hold 7.86 electrons, and dxy + dx²−y² − (dxz + dyz)/2 − dz² is +0.01, with z along the axis of Vzz. These counts move charge from anions to cations, so they compare only between sites with like neighbours, and to about 0.03 electron. A positive imbalance makes Vzz more positive, but uneven p orbitals, which aren't counted, often outweigh it.", "The gradient at Ir1, Ir2 and Ir3 is less sure than the known error says. In our repeats of gradients over 0.3 × 10²¹ V/m² that passed our other checks, our DFT code's and VASP's sizes differed by over a quarter at 17 of 48 sites of Ni and 12 of 44 of Ir, against 4% of all others.", "At Nb, Mo1 and Mo2, a coarser mesh of k-points may change the gradient by up to a quarter, or by 0.04 × 10²¹ V/m² where it is small."]}, "run_times": {"this_property": ["Our DFT code, r²SCAN single point with electric field gradients (10 atoms, 2,646 k-points, 800 eV cutoff): 95 s on 16 vCPUs (AMD EPYC).", "Our DFT code, r²SCAN single point with electric field gradients (10 atoms, 1,296 k-points, 800 eV cutoff): 3.0 min on 4 vCPUs (AMD EPYC).", "Our DFT code, r²SCAN single point (10 atoms, 676 k-points): 29 s on 4 vCPUs (AMD EPYC).", "Together these used 39 vCPU-minutes."]}}